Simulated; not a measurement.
{"formula": "K5Na3Cl8", "space_group": "R-3m", "property": "refractive index and optical absorption", "method": {"name": "r²SCAN+rVV10 by independent particles, moved to HSE06's gap, without excitons, local fields, phonons or spin–orbit coupling", "program": "dft", "known_error": "In our tests on 54 crystals with direct gaps over 1.2 eV, it missed the refractive index measured below the gap by 3% on average, while Abbe numbers were about a quarter too high, and absorption near the edge was often only half the measured."}, "notes": ["The onsets rest on HSE06's gap, which is too narrow in such halides, and leave out excitons, which lower a real edge and so take back part of that error. In our tests on five, that gap lay from 1.5 eV under the measured edge of absorption to 0.3 above it.", "The remaining notes are on the crystal's structure and ground state.", "The gap of a halide in r²SCAN+rVV10 is typically 25 to 35% too narrow, by our tests."], "structure": {"cell": {"a": 8.46, "c": 20.89}, "sites": [["K", "3a", 0, 0, 0], ["K", "3b", 0, 0, 0.5], ["K", "9d", 0.5, 0, 0.5], ["Na", "9e", 0.5, 0, 0], ["Cl", "6c", 0, 0, 0.2587], ["Cl", "18h", 0.1601, 0.8399, 0.5899]], "relaxed_in": "r²SCAN+rVV10", "starting_structure": "a calculated one from the Alexandria database"}, "values": {"refractive_index_at_long_wavelengths": 1.56, "electronic_permittivity": 2.44, "refractive_index_at_589_nm": 1.58, "birefringence_at_long_wavelengths": 0.001, "birefringence_at_589_nm": 0.001, "abbe_number": 50, "onset_of_direct_absorption_at_1_per_μm_eV": 6.49, "onset_above_band_gap_eV": 0.01, "onset_of_direct_absorption_at_10_per_μm_eV": 7.19, "direct_absorption_at_589_nm_per_μm": 0, "efficiency_of_an_ideal_solar_cell_0.5_μm_thick_by_direct_absorption_percent": 0.0}, "ground_state": {"method": "r²SCAN+rVV10", "program": "dft", "energy_above_hull_meV_per_atom": 24, "magnetic_order": "none"}, "notes_on_the_results": {"notes": ["Every transition is moved up by 0.75 eV, which makes the least direct gap 6.48 eV, as in HSE06. That is also its band gap.", "The transition across r²SCAN+rVV10's least direct gap, at Γ, is allowed: its Kane energy 2|p|²/m is 7.05 eV, as a mean over polarisations (6.8 across c and 7.5 along c). That is summed over the 3 transitions within about 0.03 eV of the lowest.", "Up to 13 eV, the mean ε₂, smoothed by 0.1 eV, has peaks of 3.9 at 9.2 eV and 3.8 at 12.1 eV."]}, "run_times": {"this_property": ["HSE06 single point with band energies (16 atoms, 16 k-points, bands at 2 k-points): 12 s on 16 vCPUs (AMD EPYC).", "r²SCAN+rVV10 single point with independent-particle optics (16 atoms, 50 k-points, 148 bands, k·p interpolation between the k-points): 1.7 min on 4 vCPUs (Intel Xeon).", "r²SCAN+rVV10 single point with independent-particle optics (16 atoms, 50 k-points, 1 k-point for the optics, 49 empty bands): 53 s on 4 vCPUs (Intel Xeon).", "Together these used 13 vCPU-minutes."]}}